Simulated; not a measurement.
{"formula": "Co2AlB2", "space_group": "Cmmm", "property": "electric field gradients and quadrupole couplings", "method": {"name": "r²SCAN", "program": "dft", "known_error": "In our tests on 74 crystals, none a known magnet or with a U, 83 quadrupole couplings lay typically 10% from the measured ones, but small ones can be far off, and in four salts with nearly degenerate d orbitals Fe's Mössbauer splittings were mostly 1.6 to 3 times too large."}, "notes": ["The gradients are for atoms at rest. Vzz is the tensor's principal value of largest size. A coupling is the size of eQVzz/h, for the isotope's tabulated quadrupole moment Q (Stone, IAEA, INDC(NDS)-0833, 2021).", "The gradients are those of the magnetic state, whose order, uneven filling of the orbitals or slight distortion can give a site a gradient or an asymmetry that the structure's symmetry forbids. Where it makes a site's atoms differ, the largest is given. An NQR line leaves out the hyperfine field of that order, which would split it.", "The remaining notes are on the crystal's structure and ground state.", "r²SCAN puts the magnetic metals Cr, Fe and Co too low in energy beside many of their compounds, so one that has been made can seem unstable, most of all where that element is among its competing phases.", "r²SCAN can give a metal moments that are too large, or that the real one lacks, and can choose the wrong order."], "caution": "Some of these results are doubtful; see the notes after them.", "structure": {"cell": {"a": 2.952, "b": 11.223, "c": 2.669}, "sites": [["Co", "4i", 0, 0.1459, 0], ["Al", "2c", 0.5, 0, 0.5], ["B", "4j", 0, 0.2932, 0.5]], "relaxed_in": "r²SCAN", "starting_structure": "a calculated one from the Open Quantum Materials Database"}, "values": {"sites": {"Co": {"Vzz_1e21_V_per_m2": 4.9, "asymmetry": 0.07, "isotope": "59Co", "quadrupole_coupling_size_MHz": 49.8, "highest_NQR_line_MHz": 10.7}, "Al": {"Vzz_1e21_V_per_m2": -0.72, "asymmetry": 0.93, "Vzz_axis": "along b (towards a neighbouring B)", "isotope": "27Al", "quadrupole_coupling_size_MHz": 2.56, "highest_NQR_line_MHz": 0.685}, "B": {"Vzz_1e21_V_per_m2": -0.55, "asymmetry": 0.01, "isotope": "11B", "quadrupole_coupling_size_MHz": 0.535, "highest_NQR_line_MHz": 0.268}}}, "ground_state": {"method": "r²SCAN", "program": "dft", "energy_above_hull_meV_per_atom": 69, "magnetic_order": "antiferromagnetic"}, "notes_on_the_results": {"notes": ["By Löwdin's projections, Al's p orbital along the axis of Vzz holds 0.72 electrons, and the two across it 0.78 each on average. These counts move charge from anions to cations, so they compare only between sites with like neighbours, and to about 0.03 electron. In our tests an imbalance of under 0.2 electron followed the gradient poorly.", "At Co and B, a coarser mesh of k-points may change the gradient by up to a quarter, or by 0.04 × 10²¹ V/m² where it is small.", "Where the asymmetry is near 1, Vzz's sign and axis say little."]}, "run_times": {"this_property": ["r²SCAN single point with electric field gradients, 2 runs (10 atoms, spin-polarised): 80 s (2,106 k-points) and 2.4 min (4,320 k-points) on 16 vCPUs (AMD EPYC).", "r²SCAN single point (10 atoms, 972 k-points, spin-polarised): 57 s on 16 vCPUs (AMD EPYC).", "Together these used 75 vCPU-minutes."]}}